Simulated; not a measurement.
{"formula": "Re", "space_group": "P6_3/mmc", "property": "sound speeds, the Debye temperature, and rough estimates of the thermal conductivity", "method": {"name": "Christoffel's equation for sound, starting from the crystal as relaxed in revPBE+D3", "program": "dft", "run_in": "revPBE+D3", "by_quantity": ["Debye temperature, longitudinal speed of sound, transverse speed of sound: revPBE+D3, from the elastic constants"], "in_general": "The elastic constants, from strained cells in the ground state's own method, give the speeds and the Debye temperature. Cahill's model gives the conductivity of a glass, and Slack's formula a rough one for the crystal, with no scattering calculated and the anharmonicity guessed from Poisson's ratio. In our test on 51 measured crystals, with r²SCAN's elastic constants, Slack's was typically off by a factor of 2.6, either way. The ground state's own program gives the stresses. Our own scripts fit the elastic constants to them, and apply the published formulas."}, "structure": {"cell": {"a": 2.749, "c": 4.443}, "sites": [["Re", "2c", "1/3", "2/3", 0.25]], "relaxed_in": "revPBE+D3", "starting_structure": "a measured one from the Crystallography Open Database"}, "values": {"longitudinal_sound_speed_of_a_polycrystal_in_km/s": 5.53, "shear_sound_speed_of_a_polycrystal_in_km/s": 3.02, "Debye_mean_of_the_sound_speeds_in_km/s": 3.36, "highest_sound_speed_in_any_direction_in_km/s": 5.85, "lowest_sound_speed_in_any_direction_in_km/s": 2.88, "acoustic_impedance_of_a_polycrystal_in_MRayl": 117.6, "Debye_temperature_from_the_elastic_constants_in_K": 410, "least_lattice_thermal_conductivity_at_300_K_by_Cahill's_model_in_W/(m_K)": 0.95, "lattice_thermal_conductivity_at_300_K_by_Slack's_formula_in_W/(m_K)": null}, "notes_on_the_results": {"notes": ["Sound, from the elastic constants by the DFT code's revPBE+D3: in a polycrystal 5.53 km/s lengthwise and 3.02 in shear, from a bulk modulus of 392 GPa, a shear modulus of 194 GPa and a density of 21.27 g/cm³. Its acoustic impedance is 117.6 MRayl.", "The three waves' speeds in km/s are 5.58, 2.97 and 2.88 along a; 5.85, 2.88 and 2.88 along c. Over all directions they range from 2.88 to 5.85.", "Debye temperature: 410 K, from a mean speed of 3.36 km/s, which is over the single crystal's directions and weights the slowest waves most.", "Cahill's model gives 0.95 W/(m K) at 300 K for the conductivity that its lattice would have as a glass, which is roughly the least that it could have.", "In revPBE+D3 it is a metal, whose electrons carry and scatter heat, so Slack's estimate is left out."]}, "run_times": {"this_calculation": ["revPBE+D3 relaxation in a fixed cell for the elastic constants, 2 runs (2 atoms, 17,100 k-points, 1 step): 6 s each on 4 vCPUs (AMD EPYC).", "revPBE+D3 relaxation in a fixed cell for the elastic constants, 2 runs (2 atoms, 17,100 k-points): 27 s (5 steps) and 28 s (4 steps) on 16 vCPUs (AMD EPYC).", "Together these used 15 vCPU-minutes."]}}